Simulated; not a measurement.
{"formula": "Na2Ga2GeO6", "space_group": "C2/m", "property": "point defect", "of": {"defect": "Ga on Ge's site"}, "method": {"name": "r²SCAN supercell at one k-point, searched from several starting structures in PBEsol, relaxed in VASP, given its energies by single points in our DFT code, corrected for its size, and set against HSE06's band edges", "program": "VASP 6.6.1 for the supercells' structures, with our DFT code for their energies, our DFT code for the band edges and the permittivity, and pydefect 0.10.1 for the correction", "known_error": "This sort of defect wasn't checked systematically, but donors' levels deeper than 0.1 eV were 0.4 eV from measured ones on average, and anion vacancies' 0.6 eV, and localised holes were up to 0.8 eV too deep; formation energies were 0.5 eV off for Schottky and Frenkel pairs, nearly all in halides, and a like calculation of neutral oxygen vacancies was 0.8 eV off. All those tests but the oxygen vacancies' had VASP's energies for the supercells, and not our DFT code's. The cells weren't relaxed again in our DFT code, which would usually change the energies only slightly. A capture's relaxation and emission peak are more sensitive to that."}, "notes": ["Charges from +1 to −1 were calculated, in a supercell of 88 atoms whose images lie 10.1 Å apart. There, at one mean-value k-point, away from Γ, VASP relaxed nine defect structures with PBEsol, and then, with r²SCAN, the best at each charge that the defect held. A relaxation stops, often at its first step in the second functional, once it is predicted to gain under 4 meV more in the first or 8 meV in the second, and that gain is counted. One that runs out of steps may have up to 50 meV left. The size correction (after Kumagai and Oba) uses a static permittivity of 5.2 to 11.1 by axis.", "No charge more negative than −1 was calculated, so any level at which this Ga takes electrons into its own s shell is missing. Only the nearest neighbours are listed, so longer bonds may be left out. HSE06 often makes so wide a gap too narrow, by a few tenths of an eV or, in the widest, by over 2 eV, so levels may lie further from one edge or both than is given, and one just inside the true gap may be missed. The edges' error also passes into the formation energies of charged states, and of those with a shallow or localised carrier.", "The remaining notes are on the crystal's structure and ground state.", "The gap in r²SCAN is typically 20 to 30% too narrow, by our tests."], "caution": "Some of these results are doubtful; see the notes after them.", "structure": {"cell": {"a": 5.074, "b": 8.725, "c": 5.719, "beta": 107.57}, "sites": [["Na", "4g", 0, 0.1696, 0], ["Ga", "4h", 0, 0.3344, 0.5], ["Ge", "2c", 0, 0, 0.5], ["O", "4i", 0.254, 0, 0.3145], ["O", "8j", 0.222, 0.1626, 0.6887]], "relaxed_in": "r²SCAN", "starting_structure": "a calculated one from the Alexandria database"}, "values": {"host_band_gap_eV": 5.15, "stable_charges": [0, -1], "further_charges_may_be_stable": true, "transition_levels": [{"charges": "0/-1", "above_valence_band_eV": 1.48, "below_conduction_band_eV": 3.68, "kind": "hole localised at the defect"}], "formation_energy_with_fermi_level_at_valence_band_top_eV": {"0": 1.58, "-1": 3.06}, "formation_energy_with_fermi_level_in_mid_gap_eV": 0.48, "growth_for_these_energies": {"favours_the_defect": "most", "chemical_potentials_from_elements_at_0_K_eV": {"Ga": -3.57, "Ge": -3.5}, "in_equilibrium_with": ["the phases into which the crystal would decompose, in its place", "O₂ gas at 1000 K and 1 bar", "solid NaGaO₂ from the Materials Project", "solid NaGaGeO₄ (structure by analogy)", "solid Ga₂O₃ from the Materials Project"]}, "opposite_growth": {"chemical_potentials_from_elements_at_0_K_eV": {"Ga": -0.97, "Ge": 0.0}, "in_equilibrium_with": ["the phases into which the crystal would decompose, in its place", "elemental Ge", "solid NaGaO₂ from the Materials Project", "solid NaGaGeO₄ (structure by analogy)", "solid Na₂GeO₃ from the Materials Project"], "adds_to_formation_energy_eV": 0.9}, "unpaired_electrons": {"0": 1, "-1": 0}, "capture_of_a_carrier": {"charge_before": 0, "captures": "electron", "zero_phonon_line_eV": 3.68, "relaxation_energy_eV": 1.3, "mean_phonon_energy_meV": 58, "huang_rhys_factor": 22.5, "classical_barrier_to_nonradiative_capture_eV": 1.08, "emission_peak_if_radiative_eV": 2.37, "emission_width_at_300_K_eV": 0.72}}, "ground_state": {"method": "r²SCAN", "program": "our DFT code", "energy_above_hull_meV_per_atom": 12, "magnetic_order": "none"}, "notes_on_the_results": {"notes": ["Aligned by the mean electrostatic potential, HSE06's valence-band top lies 0.80 eV below r²SCAN's, and its conduction-band bottom 0.28 eV above r²SCAN's, whose gap is 4.07 eV with the supercell's settings. Unless it is said below, a deep level stays put while those edges move, so its depth changes by that edge's shift.", "The formation energies and levels are from single points in our DFT code with r²SCAN, at the same k-point, on the structures that VASP relaxed: the perfect cell's and the defect's at charges of +1, 0 and −1, and also as the trapped hole distorts it. The elements' energies are our DFT code's too, as the chemical potentials are. The structures, the spins, the orbitals that decide which states count and the relaxation that follows a capture are VASP's. So are r²SCAN's own gap and band edges above, and the energy by which the perfect crystal traps a carrier, which therefore compares only roughly with the energies here.", "At the level (0/−1) the hole is localised on a pair of O that were 2.71 Å apart. Its energy is taken from the orbital that it empties, in the distorted cell with that orbital filled, since r²SCAN would spread it out, and moves with the valence-band top from r²SCAN to HSE06. It isn't known whether the defect can turn positive, since no starting structure put a second hole into the first one's distortion.", "At a charge of −1, it has 6 O at 1.98 to 2.02 Å, where Ge had 6 O at 1.90 to 1.93 Å. At a charge of 0 the defect has the localised hole. It is shared by two O, which close from 2.71 to 2.44 Å and hold 45% of its orbital each.", "These energies put the crystal 12 meV per atom above its competing phases of other formulas, which is within the functional's error, so it is taken as level with them, which narrows the chemical potentials' range or fixes them.", "At a charge of 0 the defect can capture an electron from the conduction-band bottom, which frees 3.68 eV. The atoms then move, by 2.2 amu^½ Å in mass-weighted distance, and give 1.30 eV to phonons, so the emission peaks at 2.37 eV. Of that relaxation, 0.41 eV is the correction for the cell's size, mostly for the ions' polarisation beyond it. The motion and its forces are only those within the cell. By the forces that set off that motion, the phonons' mean energy is 58 meV, and so the Huang–Rhys factor is 23. That makes the band 0.65 eV wide at half its height in the cold, and 0.72 eV at 300 K. The two states' parabolas cross 1.1 eV up, which is the classical barrier to capture without light. Any error in HSE06's gap passes into these energies. Stiff modes rule the phonons' mean energy, so the Huang–Rhys factor is a lower bound. In our tests in GaN, this method's emission peaks were 0.15 to 0.9 eV too low.", "By this method a hole also traps itself in the perfect crystal, by 0.71 eV, so no more than the rest of its depth binds it to the defect.", "With the Fermi level at the valence-band top, the formation energy is 2.71 eV at a charge of +1. By these runs that charge is never stable, and in a larger cell the defect may not keep it.", "O₂ is taken as no richer than at 1000 K and 1 bar, and all else is at 0 K. With the Fermi level less than 2.09 eV below the conduction-band bottom its energy is below zero, so it would form until it had pushed the Fermi level back."]}, "run_times": {"this_property": ["Our DFT code, r²SCAN single point (11 atoms, 84 k-points): 10 s on 4 vCPUs (Intel Xeon).", "Our DFT code, HSE06 single point with band energies (11 atoms, 45 k-points, bands at 3 k-points): 18 s on 16 vCPUs (AMD EPYC).", "Our DFT code, r²SCAN single point with band energies (11 atoms, 180 k-points, bands at 4 k-points): 20 s on 4 vCPUs (Intel Xeon).", "Our DFT code, r²SCAN DFPT Γ-point phonons, permittivity and Born charges with their ground state (11 atoms, 84 k-points, further k-points of its own for the field's response): 32 s on 16 vCPUs (Intel Xeon).", "pydefect, finite-size charge corrections, 16 runs: 2 to 5 s each on 4 vCPUs, summing to 58 s.", "Our DFT code, r²SCAN single point, 5 runs (88 atoms, 1 k-point): from 21 s (charged cell) to 3.8 min on 4 vCPUs (Intel Xeon), summing to 5.8 min.", "Our DFT code, r²SCAN single point with band energies (11 atoms, 180 k-points, bands at 18 k-points): 25 s on 4 vCPUs (Intel Xeon).", "Its runs, timed or not, include those on the perfect crystal, and any on an element, but not those behind its hull of competing phases."]}}